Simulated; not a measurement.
{"formula": "Cu4O3", "space_group": "I4_1/amd", "property": "relaxed structure and ground state", "method": {"name": "AM05", "program": "VASP 6.6.1", "in_general": "The crystal is relaxed with density functional theory in VASP, a plane-wave PAW code, using AM05, a GGA functional, with spin. DFT starts from a learned potential's guess (PET-MAD or PET-OMat) where that lies near the starting structure, and from the starting structure too where the guess goes far. A few collinear magnetic orders are tried wherever a moment survives, and the relaxation keeps the starting symmetry unless such an order lowers it. All this is at 0 K, for perfectly ordered crystals, without zero-point energy, spin–orbit coupling, a Hubbard U or long-range dispersion forces. VASP gives the energies, forces and stresses, and our own optimiser moves the atoms and the cell, with the stress corrected for the finite cutoff.", "caveats": ["The ground state's runs didn't search the filling of the open d or f shell, so a state of lower energy, perhaps with a gap, may have been missed."]}, "values": {"volume_Å3_per_atom": 11.83, "density_g_per_cm3": 6.06, "band_gap_eV": 0.0, "magnetic_order": "ferromagnetic", "net_spin_moment_μB_per_formula_unit": 0.85, "largest_atomic_spin_moment_μB": 0.24}, "structure": {"origin_choice": 2, "cell": {"a": 5.837, "c": 9.723}, "sites": [["Cu", "8c", 0, 0, 0], ["Cu", "8d", 0, 0, 0.5], ["O", "4a", 0, 0.75, 0.125], ["O", "8e", 0, 0.25, 0.1375]], "relaxed_in": "AM05", "starting_structure": "a measured one from the Crystallography Open Database", "before_relaxation": {"space_group": "I4_1/amd", "origin_choice": 2, "cell": {"a": 5.837, "c": 9.932}, "sites": [["Cu", "8c", 0, 0, 0], ["Cu", "8d", 0, 0, 0.5], ["O", "4a", 0, 0.75, 0.125], ["O", "8e", 0, 0.25, 0.1327]]}}, "measured": ["Measured at an unlisted temperature: a = 5.837 Å and c = 9.932 Å (O’Keeffe and Bovin, American Mineralogist 63, 180, 1978; COD 9000603). The relaxed volume is 2.1% smaller. In the measured cell, the relaxed fractional coordinates put every atom within 0.05 Å of its measured place."], "notes_on_the_results": {"notes": ["Relaxed Cu₄O₃: space group I4_1/amd, 14 atoms in the primitive cell, 11.83 Å³ per atom, 6.06 g/cm³", "Neighbours: Cu1 has 4 O (2 at 1.90 and 2 at 1.98 Å) and 4 Cu at 2.92 Å [CuO₄ square, angles 82 to 98°]. Cu2 has 2 O at 1.82 Å (180° apart) and 4 Cu at 2.92 Å. O1 has 4 Cu at 1.90 Å. O2 has 4 Cu (2 at 1.82 and 2 at 1.98 Å).", "Elemental O couldn't be calculated in AM05, so there is no formation energy.", "Magnetism: undecided, since the lowest states are too close to rank with confidence. One has opposed spins and no net moment, and the results here are for another, which is ferromagnetic, with a net moment of 0.85 μB per formula unit (μ₀M = 0.120 T). The moments within atomic spheres, whose radii are about 0.4 of each atom's shortest bond and so grow with it, are Cu1 0.24, O1 0.13, O2 0.08 μB. DFT often gives a metal weak moments that the real one lacks, so these may not be real.", "This is the lowest state found from nine collinear starts. On the structure relaxed from parallel spins, rougher runs with fewer k-points give the states these energies in meV per magnetic atom, by the share of Cu1–Cu1 pairs that are opposed: parallel, 0; half at 2.92 Å, 1/4 at 3.19 Å and half at 5.67 Å, +2.2; all at 2.92 Å, half at 3.19 Å and none at 5.67 Å, +2.8; none at 2.92 Å, half at 3.19 Å and all at 5.67 Å, +2.8. With each relaxed and with the full k-points, the best other state (half at 2.92 Å, 3/4 at 3.19 Å and half at 5.67 Å) lies 0.7 meV per magnetic atom higher. The list leaves out further states, from +2.9 up. The atoms that count as magnetic here are half of the Cu.", "Band gap (AM05): none, so it is a metal. The density of states at the Fermi level, averaged over about 0.1 eV, is 0.45 per eV per atom. Its spin polarisation is 17%, in favour of the majority spin."]}, "run_times": {"this_calculation": ["VASP, AM05 single point, 7 runs (14 atoms): from 38 s (32 k-points, spin-polarised, light settings) to 3.4 min (288 k-points, spin-polarised) on 16 vCPUs, summing to 13 min.", "VASP, AM05 single point, 6 runs (28 atoms, spin-polarised): from 1.9 min (72 k-points, light settings) to 8.1 min (144 k-points) on 32 vCPUs, summing to 28 min.", "The learned potential PET-OMat, finite-difference Hessian to precondition DFT's relaxation, 2 runs: 11 s (14 atoms) and 11 s (28 atoms) on 4 vCPUs (AMD EPYC).", "VASP, AM05 relaxation (14 atoms, 5×5×5 k-mesh, spin-polarised, 3 steps): 3.6 min on 16 vCPUs (Intel Xeon).", "VASP, AM05 relaxation (28 atoms, 60 k-points, spin-polarised, 4 steps): 18 min on 32 vCPUs (AMD EPYC).", "VASP, AM05 single point with band energies (14 atoms, 288 k-points, bands at 94 k-points, spin-polarised): 4.0 min on 16 vCPUs (AMD EPYC).", "Together these used 30 vCPU-hours."]}}